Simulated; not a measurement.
{"formula": "La2AlN3", "space_group": "C2/c", "property": "Raman spectrum", "method": {"name": "harmonic modes at Γ, from force constants, Born charges and Raman tensors by perturbation theory in r²SCAN, with Placzek's formula for a powder's areas at 532 nm and 300 K, off resonance", "program": "The DFT code, with our own scripts for the modes, their symmetries and their areas", "known_error": "In our tests on 40 insulators, half of 110 measured Raman lines were met within 1.4%, and nine in ten within 7%; the line of largest area was the one that is measured strongest in 8 of 10 crystals (whose spectra we took from memory), and no efficiency was set against a measured one."}, "notes": ["Strongest means of largest area. Widths aren't calculated, and a narrow line may stand taller.", "Only a few kinds of bond are examined in naming a mode's motion, so it may also stretch others.", "The remaining notes are on the crystal's structure and ground state.", "The gap in r²SCAN is typically 20 to 30% too narrow, by our tests."], "caution": "Some of these results are doubtful; see the notes after them.", "structure": {"cell": {"a": 5.668, "b": 10.857, "c": 11.972, "beta": 92.86}, "sites": [["La", "8f", 0.2434, 0.1053, 0.425], ["La", "8f", 0.2438, 0.206, 0.8502], ["Al", "8f", 0.2363, 0.4994, 0.3347], ["N", "4e", 0, 0.5855, 0.25], ["N", "4e", 0, 0.9995, 0.25], ["N", "8f", 0.178, 0.3285, 0.369], ["N", "8f", 0.2213, 0.0984, 0.0341]], "relaxed_in": "r²SCAN", "starting_structure": "a calculated one from the Alexandria database"}, "values": {"lines_allowed_by_symmetry": 36, "strongest_line_cm-1": 231, "strongest_line_percent_of_area": 21, "strongest_line_efficiency_1e-9_per_cm_per_sr": 490, "total_efficiency_1e-9_per_cm_per_sr": 2400, "lines": [{"frequency_cm-1": 68, "symmetry": "Bg", "area_percent_of_strongest": "<1", "kinetic_energy_and_motion": "La 87%"}, {"frequency_cm-1": 90, "symmetry": "Ag", "area_percent_of_strongest": 13, "kinetic_energy_and_motion": "La 96%"}, {"frequency_cm-1": 92, "symmetry": "Ag", "area_percent_of_strongest": 6, "kinetic_energy_and_motion": "La 92%"}, {"frequency_cm-1": 106, "symmetry": "Bg", "area_percent_of_strongest": 13, "kinetic_energy_and_motion": "La 97%"}, {"frequency_cm-1": 109, "symmetry": "Bg", "area_percent_of_strongest": 32, "kinetic_energy_and_motion": "La 95%"}, {"frequency_cm-1": 113, "symmetry": "Ag", "area_percent_of_strongest": 31, "kinetic_energy_and_motion": "La 88%"}, {"frequency_cm-1": 130, "symmetry": "Bg", "area_percent_of_strongest": 1, "kinetic_energy_and_motion": "La 99%"}, {"frequency_cm-1": 135, "symmetry": "Ag", "area_percent_of_strongest": 29, "kinetic_energy_and_motion": "La 98%"}, {"frequency_cm-1": 146, "symmetry": "Bg", "area_percent_of_strongest": 7, "kinetic_energy_and_motion": "La 97%"}, {"frequency_cm-1": 154, "symmetry": "Ag", "area_percent_of_strongest": 14, "kinetic_energy_and_motion": "La 85%"}, {"frequency_cm-1": 167, "symmetry": "Bg", "area_percent_of_strongest": 8, "kinetic_energy_and_motion": "La 91%"}, {"frequency_cm-1": 169, "symmetry": "Ag", "area_percent_of_strongest": 7, "kinetic_energy_and_motion": "La 92%"}, {"frequency_cm-1": 189, "symmetry": "Bg", "area_percent_of_strongest": 7, "kinetic_energy_and_motion": "N 54%, Al 38%"}, {"frequency_cm-1": 205, "symmetry": "Ag", "area_percent_of_strongest": 26, "kinetic_energy_and_motion": "N 61%, La 26%"}, {"frequency_cm-1": 224, "symmetry": "Bg", "area_percent_of_strongest": "<1", "kinetic_energy_and_motion": "N 85%"}, {"frequency_cm-1": 231, "symmetry": "Ag", "area_percent_of_strongest": 100, "kinetic_energy_and_motion": "N 83%"}, {"frequency_cm-1": 273, "symmetry": "Bg", "area_percent_of_strongest": 12, "kinetic_energy_and_motion": "N 77%, Al 21%"}, {"frequency_cm-1": 282, "symmetry": "Ag", "area_percent_of_strongest": 12, "kinetic_energy_and_motion": "N 83%, Al 16%"}, {"frequency_cm-1": 295, "symmetry": "Bg", "area_percent_of_strongest": 3, "kinetic_energy_and_motion": "N 68%, Al 28%"}, {"frequency_cm-1": 322, "symmetry": "Bg", "area_percent_of_strongest": 2, "kinetic_energy_and_motion": "N 62%, Al 35%"}, {"frequency_cm-1": 329, "symmetry": "Ag", "area_percent_of_strongest": 25, "kinetic_energy_and_motion": "N 88%"}, {"frequency_cm-1": 354, "symmetry": "Bg", "area_percent_of_strongest": 2, "kinetic_energy_and_motion": "N 83%, Al 16%"}, {"frequency_cm-1": 368, "symmetry": "Ag", "area_percent_of_strongest": 22, "kinetic_energy_and_motion": "N 80%, Al 19%"}, {"frequency_cm-1": 392, "symmetry": "Ag", "area_percent_of_strongest": 11, "kinetic_energy_and_motion": "N 80%, Al 19%"}, {"frequency_cm-1": 400, "symmetry": "Bg", "area_percent_of_strongest": 5, "kinetic_energy_and_motion": "N 68%, Al 31%"}, {"frequency_cm-1": 444, "symmetry": "Bg", "area_percent_of_strongest": 2, "kinetic_energy_and_motion": "N 74%, Al 26%"}, {"frequency_cm-1": 476, "symmetry": "Ag", "area_percent_of_strongest": 25, "kinetic_energy_and_motion": "N 62%, Al 36%"}, {"frequency_cm-1": 504, "symmetry": "Ag", "area_percent_of_strongest": 3, "kinetic_energy_and_motion": "Al 51%, N 47%"}, {"frequency_cm-1": 521, "symmetry": "Bg", "area_percent_of_strongest": "<1", "kinetic_energy_and_motion": "N 84%, Al 15%"}, {"frequency_cm-1": 537, "symmetry": "Ag", "area_percent_of_strongest": 5, "kinetic_energy_and_motion": "Al 62%, N 37%; stretches Al–N"}, {"frequency_cm-1": 561, "symmetry": "Ag", "area_percent_of_strongest": 18, "kinetic_energy_and_motion": "N 70%, Al 30%; stretches Al–N"}, {"frequency_cm-1": 567, "symmetry": "Bg", "area_percent_of_strongest": 8, "kinetic_energy_and_motion": "N 78%, Al 21%; stretches Al–N"}, {"frequency_cm-1": 621, "symmetry": "Bg", "area_percent_of_strongest": 12, "kinetic_energy_and_motion": "N 78%, Al 22%; stretches Al–N"}, {"frequency_cm-1": 621, "symmetry": "Ag", "area_percent_of_strongest": 19, "kinetic_energy_and_motion": "N 74%, Al 25%; stretches Al–N"}, {"frequency_cm-1": 722, "symmetry": "Bg", "area_percent_of_strongest": 2, "kinetic_energy_and_motion": "N 81%, Al 19%; stretches Al–N"}, {"frequency_cm-1": 874, "symmetry": "Bg", "area_percent_of_strongest": 2, "kinetic_energy_and_motion": "N 86%; stretches Al–N"}], "optical_modes_by_where_symmetry_allows_them": {"Raman": "17Ag + 19Bg", "infrared": "16Au + 17Bu"}, "mean_electronic_permittivity": 7.31}, "ground_state": {"method": "r²SCAN", "program": "dft", "energy_above_hull_meV_per_atom": 0, "magnetic_order": "none"}, "notes_on_the_results": {"notes": ["In the vibration at 231 cm⁻¹, with the largest move of an atom taken as 0.1 Å, the first-order changes of length include −0.01 to +0.02 Å for Al–N (1.85 to 1.93 Å long, and changing most at 1.89) and −0.07 to +0.05 Å for La–N (2.49 to 2.88 Å long, and changing most at 2.49).", "For the three strongest lines, the sites with at least 15% of the kinetic energy are: N3 (44%) and N4 (27%) in the Ag line at 231 cm⁻¹; La2 (62%) and La1 (34%) in the Bg line at 109 cm⁻¹; La1 (55%) and La2 (32%) in the Ag line at 113 cm⁻¹. An element's sites are numbered in the structure's order.", "With a least direct gap of only 2.08 eV in r²SCAN, the Raman strengths are rough, and in our test a gap of 1.2 eV gave ZnO the wrong strongest line. They grow fast as a gap narrows, so any error in the gap shows in them, and a laser of 2.33 eV that is near the real gap, or above it, gives other strengths, by resonance.", "A separate calculation of its harmonic spectrum, by frozen waves, found no imaginary mode at its own wavevectors."]}, "run_times": {"this_property": ["r²SCAN DFPT Γ-point phonons, permittivity and Born charges with their ground state (24 atoms, 48 k-points, further k-points of its own for the field's response): 2.2 min on 16 vCPUs (Intel Xeon).", "r²SCAN DFPT Raman tensors and χ⁽²⁾ with their ground state (24 atoms, 32 k-points, further k-points of its own for the field's response): 1.8 min on 16 vCPUs (AMD EPYC).", "Together these used 63 vCPU-minutes."]}}